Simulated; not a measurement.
{"formula": "Ca8Bi4H2O", "space_group": "I4/mmm", "property": "refractive index and optical absorption", "method": {"name": "r²SCAN with spin–orbit coupling, by independent particles, with the shift that would give HSE06's gap without the coupling, and without excitons, local fields or phonons", "program": "dft", "known_error": "In our tests it missed 15 measured gaps of compounds of Tl, Pb or Bi by 0.4 eV on average, mostly too low, and eight refractive indices were 4% too high."}, "notes": ["Each transition is smeared by 0.1 eV, which limits how well an onset is placed.", "The remaining notes are on the crystal's structure and ground state.", "Without spin–orbit coupling, the gap in r²SCAN+rVV10 of a compound of Pb, Bi or Po can be far wider than the real one, as it is in PbTe and Bi₂Te₃.", "With spin–orbit coupling a gap in r²SCAN+rVV10 is usually too narrow, so it needn't be nearer the real one than the gap without."], "caution": "Some of these results are doubtful; see the notes after them.", "values": {"refractive_index_at_long_wavelengths": 3.01, "electronic_permittivity": 9.05, "refractive_index_at_589_nm": 3.69, "refractive_index_at_589_nm_by_polarisation": {"across c": 3.71, "along c": 3.67}, "birefringence_at_long_wavelengths": 0.083, "birefringence_at_589_nm": 0.044, "abbe_number": null, "onset_of_direct_absorption_at_1_per_μm_eV": 1.31, "onset_above_band_gap_eV": 0.49, "onset_of_direct_absorption_at_10_per_μm_eV": 2.12, "direct_absorption_at_589_nm_per_μm": 9.6, "efficiency_of_an_ideal_solar_cell_0.5_μm_thick_by_direct_absorption_percent": 18.1}, "structure": {"cell": {"a": 4.672, "c": 34}, "sites": [["Ca", "4c", 0, 0.5, 0], ["Ca", "4d", 0, 0.5, 0.25], ["Ca", "4e", 0, 0, 0.0811], ["Ca", "4e", 0, 0, 0.3384], ["Bi", "4e", 0, 0, 0.1779], ["Bi", "4e", 0, 0, 0.432], ["O", "2a", 0, 0, 0], ["H", "4e", 0, 0, 0.2713]], "relaxed_in": "r²SCAN+rVV10", "starting_structure": "a calculated one, made by putting other elements into a structure from the Materials Project or the Crystallography Open Database and relaxing it with the learned potential PET-OMat"}, "ground_state": {"method": "r²SCAN+rVV10", "program": "dft", "energy_above_hull_meV_per_atom": 3, "magnetic_order": "none"}, "notes_on_the_results": {"notes": ["Every transition is moved up by 0.23 eV, which without the coupling would make the least direct gap 1.43 eV, as in HSE06. The coupling narrows r²SCAN's least direct gap by 0.43 eV, to 0.77 eV, which the shift makes 1.00 eV. It narrows r²SCAN's band gap by 0.43 eV, and the same change turns the 1.25 eV in HSE06 into 0.82 eV.", "Direct absorption that is under 1 per μm, but can still matter in a thick piece, begins at the least direct gap of 1.00 eV.", "Some polarisation reaches 1 per μm at 1.27 eV, and at 1.59 eV all of them do, a spread of 0.32 eV. By axis, it is first reached at 1.27 eV across c and 1.59 eV along c.", "Up to 8 eV, the mean ε₂, smoothed by 0.1 eV, has a peak of 13 at 3.2 eV.", "Light of 589 nm lies above the direct gap, so the index there is the real part of a complex one, which we haven't tested and which can change fast with the wavelength. The mean index rises by 0.3831 from 656 to 486 nm, for an Abbe number of 7.0, which doesn't count, since the crystal absorbs at or near those wavelengths.", "Sunlight (AM1.5G) offers 53.1 mA/cm² above the band gap of 0.82 eV, of which a film 500 nm thick on a mirror, with no reflection at its front, absorbs 37.2 by direct transitions. With only the radiative loss of a perfect absorber with that gap, a film's efficiency would be 18.1%.", "Without the coupling, by the same functional and shift, absorption would reach 1 per μm at 1.75 eV, which is 0.50 eV above its band gap of 1.25 eV; the spread between polarisations would be 0.25 eV; at 589 nm the absorption would be 6.6 per μm and the index 3.63; a film's efficiency would be 19.3%."]}, "run_times": {"this_property": ["r²SCAN single point, 2 runs (15 atoms): 5 s (25 k-points) and 15 s (128 k-points) on 4 vCPUs (AMD EPYC).", "r²SCAN single point with band energies, 2 runs (15 atoms, 25 k-points): 17 s (bands at 30 k-points) and 98 s (bands at 49 k-points) on 4 vCPUs.", "HSE06 single point with band energies (15 atoms, 49 k-points, bands at 3 k-points): 12 s on 16 vCPUs (AMD EPYC).", "r²SCAN+SOC single point with band energies (15 atoms, 25 k-points, with a search for the band edges over many further k-points): 20 s on 16 vCPUs (Intel Xeon).", "r²SCAN+SOC single point with independent-particle optics (15 atoms, 144 k-points, 3,888-point k-mesh for the optics, 364 bands): 25 min on 16 vCPUs (Intel Xeon).", "r²SCAN single point with independent-particle optics (15 atoms, 144 k-points, 3,888-point k-mesh for the optics, 182 bands): 1.9 min on 16 vCPUs (Intel Xeon).", "r²SCAN single point with independent-particle optics (15 atoms, 49 k-points, 182 bands, k·p interpolation between the k-points): 55 s on 4 vCPUs (Intel Xeon).", "Together these used 7.4 vCPU-hours."]}}